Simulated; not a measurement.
{"formula": "C11H8FN3O", "space_group": "Pc", "property": "effective masses", "method": {"name": "r²SCAN+rVV10 without spin–orbit coupling or phonons, as the bare bands' conductivity masses, averaged over each edge's carriers at 300 K", "program": "The DFT code and BoltzTraP2 26.3.1"}, "notes": ["A carrier's mass is the harmonic mean over directions.", "The distance to the next band is the least at one k-point, among the states within 0.1 eV of the edge.", "A density-of-states mass gives the effective density of states at 300 K, and can lie under the conductivity mass where a band isn't parabolic.", "Values are capped at 50 mₑ. A heavier mass is only rough, and the interpolation's noise can make it far too light.", "Coordinates of k are in the reciprocal axes of the conventional cell.", "The remaining notes are on the crystal's structure and ground state.", "In a crystal of molecules, the gap in r²SCAN+rVV10 was typically 35 to 45% narrower than by G₀W₀ in our tests."], "values": {"electron_mass_mₑ": 7.8, "electron_masses_by_direction_mₑ": {"along b": 4.0, "along c": 7.5, "normal to the bc plane": "over 50"}, "electron_density_of_states_mass_mₑ": 6.4, "effective_density_of_conduction_states_at_300_K_per_cm3": 4.1e+20, "conduction_bottom_at": "zone-boundary point k = (0.5, 0.5, 0)", "distance_to_the_next_conduction_band_eV": 0.0, "hole_mass_mₑ": 4.1, "hole_masses_by_direction_mₑ": {"along b": 1.7, "at 3° from c": 7.8, "at 3° from the normal to the bc plane": "over 50"}, "hole_density_of_states_mass_mₑ": 4.4, "effective_density_of_valence_states_at_300_K_per_cm3": 2.3e+20, "valence_top_at": "zone-boundary point k = (0.5, 0, 0)", "distance_to_the_next_valence_band_eV": 0.0}, "structure": {"cell": {"a": 11.673, "b": 3.68, "c": 10.72, "beta": 100.8}, "sites": [["C", "2a", 0, -0.0012, 0], ["C", "2a", 0.1212, 0.1314, 0.4982], ["C", "2a", 0.1854, 0.2931, 0.6068], ["C", "2a", 0.273, 0.2078, 0.3959], ["C", "2a", 0.3372, 0.3691, 0.5045], ["C", "2a", 0.5842, 0.3433, 0.7701], ["C", "2a", 0.6256, 0.1639, 0.8823], ["C", "2a", 0.6663, 0.4551, 0.6994], ["C", "2a", 0.7418, 0.0922, 0.9285], ["C", "2a", 0.7839, 0.3851, 0.7398], ["C", "2a", 0.8219, 0.1998, 0.8539], ["H", "2a", 0.148, 0.3234, 0.6915], ["H", "2a", 0.3097, 0.1771, 0.3105], ["H", "2a", 0.4252, 0.4646, 0.5058], ["H", "2a", 0.4916, 0.3943, 0.7403], ["H", "2a", 0.6378, 0.3976, 0.112], ["H", "2a", 0.7681, 0.0544, 0.5163], ["H", "2a", 0.847, 0.4742, 0.6838], ["H", "2a", 0.9844, 0.0959, 0.8117], ["O", "2a", 0.962, 0.0013, 0.0995], ["N", "2a", 0.1647, 0.0907, 0.3923], ["N", "2a", 0.2936, 0.4137, 0.6099], ["N", "2a", 0.9404, 0.1079, 0.8853], ["F", "2a", 0.5466, 0.0443, 0.9516]], "relaxed_in": "r²SCAN+rVV10", "starting_structure": "a measured one from the Crystallography Open Database"}, "ground_state": {"method": "r²SCAN+rVV10", "program": "dft", "energy_above_hull_meV_per_atom": 279, "magnetic_order": "none"}, "notes_on_the_results": {"notes": ["Electrons, whose edge lies at the zone-boundary point k = (0.5, 0.5, 0): 4.03 mₑ along b, 7.48 along c and 180 normal to the bc plane, with a harmonic mean of 7.75. Their density-of-states mass, with all bands and valleys, is 6.42 mₑ. At the edge's own wavevector, the next band lies 0.13 eV higher. Among the states within 0.1 eV of the edge, that vertical distance falls to zero.", "Holes, whose edge lies at the zone-boundary point k = (0.5, 0, 0): 1.73 mₑ along b, 7.75 at 3° from c and 53 at 3° from the normal to the bc plane, with a harmonic mean of 4.14. Their density-of-states mass, with all bands and valleys, is 4.36 mₑ. At the edge's own wavevector, the next band lies 0.11 eV lower. Among the states within 0.1 eV of the edge, that vertical distance falls to zero.", "The remaining notes are on the crystal's structure and ground state.", "Its volume ends 5% smaller than in the measured structure from which it began. The calculation leaves out thermal and zero-point expansion."], "on_the_method": {"known_error": "We have no test on crystals of molecules or on bands as narrow as its electrons' and holes', whose masses depend strongly on the functional, and whose real carriers often hop as small polarons."}}, "run_times": {"this_property": ["r²SCAN+rVV10 single point with band energies, 5 runs (48 atoms, 24 k-points): from 14 s (bands at 39 k-points) to 63 s (bands at 320 k-points) on 16 vCPUs (AMD EPYC), summing to 3.0 min.", "BoltzTraP2, band interpolation and Boltzmann transport (48 atoms, 4 bands, 233 irreducible k-points): 2 s on 4 vCPUs (AMD EPYC).", "Together these used 49 vCPU-minutes."]}}